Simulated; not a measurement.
{"formula": "Ca3Ru2O7", "space_group": "Cmc2_1", "property": "surface energy and work function", "of": {"face": "(1 1 0)", "termination": "O (out of CaO), with Ca (out of CaO) at 0.70 Å and O at 0.98 Å beneath it as cut"}, "method": {"name": "r²SCAN on a slab", "program": "dft", "known_error": "In our r²SCAN tests on four faces of Fe and Ni, work functions were 0.25 to 1.0 eV too low, and Fe's mean surface energy matched measurement; other magnets' are untested."}, "notes": ["The slab was started in the crystal's magnetic order, and no other was tried at the face.", "The surface stress is rough: in our test on one face of a metal, it went from 0.8 to 1.9 N/m with the mesh and the thickness.", "The moments are sizes, for each element's outermost atoms, however deep those lie. Each is within a sphere whose radius is about 0.4 of its atom's shortest bond, so a change in that bond at the face changes the value by that alone.", "The cut isn't flat, but goes round some atoms.", "The cut breaks 14.3 Ca–O (2.28 to 2.53 Å) and 7.1 Ru–O (1.99 Å) bonds per nm², for the two new faces together.", "The slab is bare and stoichiometric. A learned potential (PET-OMat) chose its cut and starting positions, from which r²SCAN relaxed it. A reconstruction may have been missed, and no other thickness was tried.", "The remaining notes are on the crystal's structure and ground state.", "Without a U, r²SCAN can turn an insulating oxide or halide with moments into a metal.", "r²SCAN can give a metal moments that are too large, or that the real one lacks, and can choose the wrong order."], "caution": "The crystal's structure or ground state is in some doubt; see the notes after the results.", "structure": {"cell": {"a": 19.456, "b": 5.373, "c": 5.548}, "sites": [["Ca", "4a", 0, 0.2339, 0], ["Ca", "8b", 0.1883, 0.2431, 0.1151], ["Ru", "8b", 0.0988, 0.2525, 0.5595], ["O", "4a", 0, 0.3379, 0.5803], ["O", "8b", 0.0806, 0.052, 0.26], ["O", "8b", 0.1169, 0.4503, 0.8541], ["O", "8b", 0.1986, 0.1795, 0.5381]], "relaxed_in": "r²SCAN", "starting_structure": "a calculated one from the Materials Project", "slab": {"atoms": 48, "thickness_A": 10.4, "surface_cell": {"a": 5.55, "b": 10.09, "gamma": 90.0}}}, "values": {"surface_energy_J_per_m2": 1.43, "work_function_eV": 3.88, "tensile_surface_stress_averaged_over_directions_N_per_m": 0.5, "outer_atoms_move_out_from_slab_middle_A": {"O": -0.14}, "moment_within_spheres_of_topmost_atoms_μB": {"Ru": 1.08}, "their_moment_within_spheres_in_the_crystal_μB": {"Ru": 1.13}}, "ground_state": {"method": "r²SCAN", "program": "dft", "energy_above_hull_meV_per_atom": 7, "magnetic_order": "ferromagnetic", "kind_of_order_is_decided_in_this_method": false}, "notes_on_the_results": {"notes": ["The remaining notes are on the crystal's structure and ground state.", "Learned potentials relaxed some other structures of this formula and put them higher, and DFT didn't calculate them, so one may still be lower.", "The magnetic order is undecided, since the lowest states are too close to rank with confidence.", "The ground state leaves out spin–orbit coupling, which is strong on Ru, and can change or remove the moments, and with them the order and any gap."]}, "run_times": {"this_property": ["The learned potential PET-OMat, first guess at the structure, which DFT may not use (24 atoms): 11 s on 4 vCPUs (Intel Xeon).", "The learned potential PET-OMat, screening and relaxations of candidate slabs, 4 runs: from 1.9 min (at most 161 atoms, 1 face) to 4.3 min (at most 96 atoms, 12 faces) on 16 vCPUs, summing to 11 min.", "r²SCAN relaxation in a fixed cell, 3 runs (48 atoms, spin-polarised, cell with vacuum): from 8.9 min (49 k-points, 4 steps) to 19 min (28 k-points, 9 steps) on 16 vCPUs (AMD EPYC), summing to 42 min.", "r²SCAN single point, 6 runs (spin-polarised): from 4.2 min (24 atoms, 770 k-points) to 13 min (48 atoms, 66 k-points, cell with vacuum) on 16 vCPUs, summing to 50 min.", "Together these used 28 vCPU-hours.", "These runs were for 3 cuts of its faces together."]}}